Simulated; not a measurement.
{"formula": "Sc3RhPt2", "space_group": "Cmmm", "property": "orbital make-up of the electronic states", "method": {"name": "r²SCAN, with Löwdin's projections of the states", "program": "our DFT code", "known_error": "In our tests on 61 crystals, our DFT code and VASP agreed within 0.05 eV on a centre and 1 point on a share nine times in ten, but another choice of orbitals often changes a share by 10 to 60% of itself, and typically moves a centre by 0.1 eV, or by 0.3 for an early metal's d and 0.7 for a metal's p."}, "notes": ["Our DFT code projects the states on free atoms' orbitals, made orthogonal by Löwdin's method, and our own script averages over energy, so counts and shares are approximate.", "A shell's centre is the mean energy of the middle 80% of its filled states, over all its element's atoms, and its marks are the means around their 10% and 90% points. Its count includes its share of the bonds, so a formally empty shell has one too.", "Energies are from the Fermi level, and states are counted down to −12 eV, or −17 for Sc 3d. A shell may have gaps between its marks, so its centre is a mean and needn't be a level. Weight in a distant band can pull a mark far out, and the centre too.", "Densities of states are of both spins, and are converged to about 5%, except beside narrow peaks and in dips. Those at the Fermi level are averaged over about 0.1 eV, so beside a steep edge they take in its tail.", "The rest of the states lies in shells that aren't named, such as most elements' outer s, or in no orbital, as between the atoms. Most metals' empty p shells aren't projected on, so their neighbours' counts and shares take in part of that weight.", "The d shell of Sc is wide enough to take in part of the neighbours' states, so its weight in the filled states and at the Fermi level can be too high.", "These states are calculated without spin–orbit coupling, which would split Pt 5d."], "values": {"filled_shells": {"Sc 3d": {"electrons_per_atom": 1.8, "centre_eV": -3.01, "lower_mark_eV": -5.1, "upper_mark_eV": -0.6}, "Rh 4d": {"electrons_per_atom": 8.5, "centre_eV": -2.79, "lower_mark_eV": -4.2, "upper_mark_eV": -1.6}, "Pt 5d": {"electrons_per_atom": 9.0, "centre_eV": -3.95, "lower_mark_eV": -5.0, "upper_mark_eV": -2.4}}, "states_at_the_fermi_level_per_eV_per_atom": 0.58, "mean_states_per_eV_per_atom_in_ranges_from_the_fermi_level": {"−1.5 to 0 eV": 0.4, "−0.3 to 0 eV": 0.54, "0 to 0.3 eV": 0.59, "0 to 1.5 eV": 0.98}, "shares_at_the_fermi_level_percent": {"Sc 3d": 39, "Rh 4d": 17, "Pt 5d": 16, "the rest": 28}, "states_at_the_fermi_level_per_eV_per_atom_of_its_element": {"Sc 3d": 0.45, "Rh 4d": 0.58, "Pt 5d": 0.29}}, "structure": {"cell": {"a": 4.6, "b": 13.799, "c": 6.555}, "sites": [["Sc", "4k", 0, 0, 0.2487], ["Sc", "8n", 0, 0.3322, 0.2473], ["Rh", "4i", 0, 0.1679, 0], ["Pt", "2b", 0.5, 0, 0], ["Pt", "2c", 0.5, 0, 0.5], ["Pt", "4j", 0, 0.1655, 0.5]], "relaxed_in": "r²SCAN", "starting_structure": "a calculated one from the Alexandria database"}, "ground_state": {"method": "r²SCAN", "program": "our DFT code", "energy_above_hull_meV_per_atom": 18, "magnetic_order": "none"}, "notes_on_the_results": {"notes": ["Within 1.5 eV of the Fermi level the density of states, per eV and atom and averaged over about 0.1 eV, is highest (1.76) at +1.45 eV. Within 1.5 eV of the Fermi level it is lowest (0.23) at −0.80 eV."]}, "run_times": {"this_property": ["Our DFT code, r²SCAN single point with density of states (12 atoms, 384 k-points, 2,250-point k-mesh for the density of states): 50 s on 16 vCPUs (AMD EPYC)."]}}